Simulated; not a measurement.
{"formula": "Ba2CmSbO6", "space_group": "R-3", "property": "band gap", "method": {"name": "HSE06, without phonons or spin–orbit coupling, but for the values that name the coupling", "program": "dft", "known_error": "We have no test on such magnets, and in our tests on four magnetic dioxides of actinides HSE06 missed the measured gap by 0.3 eV on average."}, "notes": ["Whether the gap is direct is judged in the zone of the magnetic cell, which is twice as large as the crystal's primitive cell and folds its bands.", "That is with the moments along c, and is only an estimate, since a magnet's band edges may be other states in the two methods.", "The remaining notes are on the crystal's structure and ground state.", "Nearly all the compounds of Cm from which the hull is built are copies of like elements' compounds, so a missing competing phase is likelier than usual.", "r²SCAN can choose the wrong magnetic order, or give one to a crystal that really has none."], "structure": {"cell": {"a": 6.063, "c": 14.759}, "sites": [["Ba", "6c", 0, 0, 0.2507], ["Cm", "3a", 0, 0, 0], ["Sb", "3b", 0, 0, 0.5], ["O", "18f", 0.0254, 0.4751, 0.2446]], "relaxed_in": "r²SCAN", "starting_structure": "a guess, made by putting other elements into another crystal's structure, with its cell estimated from like compounds, by learned potentials and a fit to DFT's volumes"}, "values": {"band_gap_eV": 4.39, "gap_type": "indirect", "least_direct_gap_eV": 4.75, "band_gap_with_spin_orbit_eV": 3.98}, "ground_state": {"method": "r²SCAN", "program": "dft", "energy_above_hull_meV_per_atom": 0, "band_gap_eV": 3.14, "band_gap_with_spin_orbit_eV": 2.74, "magnetic_order": "antiferromagnetic"}, "notes_on_the_results": {"notes": ["The gap with spin–orbit coupling is HSE06's, less the 0.41 eV that the coupling takes from the gap in r²SCAN on this structure."]}, "run_times": {"this_property": ["HSE06 single point with band energies (20 atoms, 18 k-points, bands at 6 k-points, spin-polarised): 8.6 min on 16 vCPUs (Intel Xeon)."]}}